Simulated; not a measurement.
{"series": "Capture at the levels of v_Ge in SiGe, ordered as zinc blende (the real alloy is random)", "what_changes": "the charge", "about": "These values are gathered from the members' own records, and the series may have further members that aren't given here. A pair of members is compared in the methods that have both. The methods disagree on it if two put it in opposite orders, each by more than any stated margin, and it's otherwise too close to tell if one is within that margin. Signs are counted likewise. A percentage is null where the mean size is within the margin. Agreement between methods doesn't show that they're right.", "quantities": [{"quantity": "the level above the valence band, in eV", "methods_and_checks": ["DFT, in supercells of 120 to 224 sites, with the screened hybrid HSE06, r²SCAN with 1/ε∞ of exact exchange (DD-r²SCAN), the middle-range hybrid HISS and plain r²SCAN. Each has its own band edges and its own curves, along the line between the two charges' minima. A small v is a vacancy. HSE06's levels passed their lab check, missing 55 measured ones, mostly in Si, Ge and GaN, by 0.13 eV on average (10% of the gap), while HISS's and r²SCAN's failed it. HSE06's differences within a host missed by 0.14 eV, nearly their own mean size, its only three in oxides were about 0.4 eV too shallow, and no gate oxide or silicon nitride was checked."], "members": [{"member": "(0/-1)", "note": "Its own record has further notes. The search for starts, in HSE06 or r²SCAN, met a state well under its own lowest v_Ge(0), at this charge or another, in which the host had rearranged further or another defect had formed. That state wasn't taken as a start. The search for starts, in HSE06 or r²SCAN, met a state well under its own lowest v_Ge(-1), at this charge or another, in which the host had rearranged further or another defect had formed. That state wasn't taken as a start.", "HSE06": 0.52, "DD-r²SCAN": 0.48, "HISS": 0.66, "r²SCAN": 0.34}, {"member": "(-1/-2)", "note": "Its own record has further notes. The search for starts, in HSE06 or r²SCAN, met a state well under its own lowest v_Ge(-1), at this charge or another, in which the host had rearranged further or another defect had formed. That state wasn't taken as a start. The search for starts, in HSE06 or r²SCAN, met a state well under its own lowest v_Ge(-2), at this charge or another, in which the host had rearranged further or another defect had formed. That state wasn't taken as a start."}]}, {"quantity": "the mean of the two charges' relaxation energies, in eV", "methods_and_checks": ["DFT, in supercells of 120 to 224 sites, with the screened hybrid HSE06, r²SCAN with 1/ε∞ of exact exchange (DD-r²SCAN), the middle-range hybrid HISS and plain r²SCAN. Each has its own band edges and its own curves, along the line between the two charges' minima. A small v is a vacancy. These missed their lab check: 20 in HSE06, mostly in GaN, were too large by 0.17 eV on average (53% of their mean), as an offset and not a factor, though changes within a host were good to 28%."], "members": [{"member": "(0/-1)", "note": "Its own record has further notes.", "HSE06": 0.18, "DD-r²SCAN": 0.15, "r²SCAN": 0.09}, {"member": "(-1/-2)", "note": "Its own record has further notes. ", "HSE06": 0.18, "DD-r²SCAN": 0.16, "HISS": 0.22, "r²SCAN": 0.11}]}, {"quantity": "the classical barrier to capturing an electron, in eV, where the level is in the gap and the curves give one under 2.5", "methods_and_checks": ["DFT, in supercells of 120 to 224 sites, with the screened hybrid HSE06, r²SCAN with 1/ε∞ of exact exchange (DD-r²SCAN), the middle-range hybrid HISS and plain r²SCAN. Each has its own band edges and its own curves, along the line between the two charges' minima. A small v is a vacancy. These missed their lab check: half of 16 in HSE06 were 0.12 to 2.3 eV where the measured activation energy is under 0.09, so a high one doesn't show that the real capture is slow."], "members": [{"member": "(0/-1)", "note": "Its own record has further notes. HSE06's, DD-r²SCAN's and HISS's rest on an extended curve."}, {"member": "(-1/-2)", "note": "Its own record has further notes. ", "HSE06": 0.01, "DD-r²SCAN": 0.04, "HISS": 0.01, "r²SCAN": 0.0}]}]}